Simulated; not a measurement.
{"formula": "Mg2CdSeS2", "space_group": "Cmc2_1", "property": "point defect", "of": {"defect": "Mg vacancy"}, "method": {"name": "r²SCAN+rVV10 supercell at one k-point, searched from several starting structures in PBEsol, corrected for its size, and set against HSE06's band edges", "program": "VASP 6.6.1, with our DFT code for the band edges and the permittivity, and pydefect 0.10.1 for the correction", "known_error": "This sort of defect wasn't checked systematically, but donors' levels deeper than 0.1 eV were 0.4 eV from measured ones on average, and anion vacancies' 0.6 eV, and localised holes were up to 0.8 eV too deep; formation energies were 0.5 eV off for Schottky and Frenkel pairs, nearly all in halides, and a like calculation of neutral oxygen vacancies was 0.8 eV off."}, "notes": ["Charges from +4 to −2 were calculated, in a supercell of 48 atoms whose images lie 9.7 Å apart. There, at one mean-value k-point, away from Γ, VASP relaxed 49 defect structures with PBEsol, and then, with r²SCAN+rVV10, the best at each charge that the defect held. A relaxation stops, often at its first step in the second functional, once it is predicted to gain under 4 meV more in the first or 8 meV in the second, and that gain is counted. One that runs out of steps may have up to 50 meV left. The size correction (after Kumagai and Oba) uses a static permittivity of 7.0 to 7.7 by axis.", "The remaining notes are on the crystal's structure and ground state.", "The gap in r²SCAN+rVV10 is typically 20 to 30% too narrow, by our tests."], "caution": "Some of these results are doubtful; see the notes after them.", "values": {"host_band_gap_eV": 3.44, "stable_charges": [4, 2, -1, -2], "further_charges_may_be_stable": true, "transition_levels": [{"charges": "+4/+2", "above_valence_band_eV": 0.0, "below_conduction_band_eV": 3.44}, {"charges": "+2/-1", "above_valence_band_eV": null, "below_conduction_band_eV": null}, {"charges": "-1/-2", "above_valence_band_eV": 1.96, "below_conduction_band_eV": 1.48, "kind": "hole localised at the defect"}], "formation_energy_with_fermi_level_at_valence_band_top_eV": {"+4": 0.41, "+3": 0.48, "+2": 0.41, "+1": 2.05, "0": 2.75, "-1": 3.62, "-2": 5.58}, "formation_energy_with_fermi_level_in_mid_gap_eV": 1.91, "growth_for_these_energies": {"favours_the_defect": "most", "chemical_potentials_from_elements_at_0_K_eV": {"Mg": -3.28}, "in_equilibrium_with": ["the phases into which the crystal would decompose, in its place", "elemental Se", "solid CdSe from the Materials Project", "solid MgS from the Materials Project", "solid CdS from the Materials Project"]}, "opposite_growth": {"chemical_potentials_from_elements_at_0_K_eV": {"Mg": -1.49}, "in_equilibrium_with": ["the phases into which the crystal would decompose, in its place", "elemental Cd", "solid CdSe from the Materials Project", "solid MgSe from the Materials Project"], "adds_to_formation_energy_eV": 1.79}, "unpaired_electrons": {"+4": 0, "+2": 0, "-1": 1, "-2": 0}, "capture_of_a_carrier": {"charge_before": -1, "captures": "electron", "zero_phonon_line_eV": 1.48, "relaxation_energy_eV": 0.55, "mean_phonon_energy_meV": 24, "huang_rhys_factor": 23.5, "classical_barrier_to_nonradiative_capture_eV": 0.39, "emission_peak_if_radiative_eV": 0.93, "emission_width_at_300_K_eV": 0.41}}, "structure": {"cell": {"a": 12.379, "b": 7.112, "c": 6.644}, "sites": [["Mg", "8b", 0.1739, 0.1601, 0], ["Cd", "4a", 0, 0.3201, 0.4829], ["Se", "4a", 0, 0.3205, 0.8823], ["S", "8b", 0.1735, 0.1604, 0.3684]], "relaxed_in": "r²SCAN+rVV10", "starting_structure": "a calculated one from the Alexandria database"}, "ground_state": {"method": "r²SCAN+rVV10", "program": "our DFT code", "energy_above_hull_meV_per_atom": 59, "magnetic_order": "none"}, "notes_on_the_results": {"notes": ["Aligned by the mean electrostatic potential, HSE06's valence-band top lies 0.37 eV below r²SCAN+rVV10's, and its conduction-band bottom 0.14 eV above r²SCAN+rVV10's, whose gap is 2.92 eV with the supercell's settings. Unless it is said below, a deep level stays put while those edges move, so its depth changes by that edge's shift.", "The level (+4/+2) takes more than one electron at once, but there the charge +3 lies 0.07 eV higher, so near that a negative U isn't shown. The level (+2/−1) isn't settled, since if the localised hole comes out too deep, it comes out too near the valence band. The crossing (+2/−2) doesn't depend on that, and lies 1.29 eV above the valence-band top. At the level (−1/−2) the hole is localised on a single Se (one with 2 Cd and 1 Mg neighbours). Its energy is taken from the orbital that it empties, in the distorted cell with that orbital filled, since r²SCAN would spread it out, and moves with the valence-band top from r²SCAN to HSE06.", "At a charge of −2, its 3 nearest S (at first 2.44 Å away) move about 0.05 Å inwards, and its nearest Se (at first 2.56 Å away) moves about 0.2 Å inwards. At a charge of +2, one Se atom nearby moves 3.1 Å, into the empty site, and then has 3 S at 2.47 Å. At a charge of +4, one Se atom nearby moves 2.4 Å, into the empty site, and then has 2 S at 2.26 Å, and 5 atoms have between them formed 3 S–Se bonds of 2.25 to 2.30 Å. At a charge of −1 the defect has the localised hole. 76% of its orbital is on one Se. The Se's bond to Mg, of 2.51 Å, lengthens by 0.09 Å, and its 2 bonds to Cd, of 2.60 Å, lengthen by between 0.08 and 0.11 Å. The Se moves 0.40 Å relative to those neighbours.", "At a charge of 0 it or the atoms near it can rearrange, but the best such structure that was found misses being stable by 0.20 eV where it comes nearest: one Se atom nearby moves 1.0 Å towards the site, and then has 1 S at 2.28 Å, 1 Mg at 2.69 Å and 1 Cd at 2.71 Å.", "These energies put the crystal 59 meV per atom above its competing phases of other formulas, so it is taken as level with them, which narrows the chemical potentials' range or fixes them.", "At a charge of −1 the defect can capture an electron from the conduction-band bottom, which frees 1.48 eV. The atoms then move, by 6.0 amu^½ Å in mass-weighted distance, and give 0.55 eV to phonons, so the emission peaks at 0.93 eV. Of that relaxation, 0.14 eV is the correction for the cell's size, mostly for the ions' polarisation beyond it. The motion and its forces are only those within the cell. By the forces that set off that motion, the phonons' mean energy is 24 meV, and so the Huang–Rhys factor is 23. That makes the band 0.27 eV wide at half its height in the cold, and 0.41 eV at 300 K. The two states' parabolas cross 0.39 eV up, which is the classical barrier to capture without light. Any error in HSE06's gap passes into these energies. Stiff modes rule the phonons' mean energy, so the Huang–Rhys factor is a lower bound. In our tests in GaN, this method's emission peaks were 0.15 to 0.9 eV too low.", "At a charge of +2 and 0 at least one starting structure didn't settle, or rearranged the whole cell, and is left out. At a charge of 0 or above, the vacancy's holes can bond the anions around it in many ways. So further starting structures brought those anions together, or moved one towards the empty site. The most promising new structures, if any, were also relaxed in r²SCAN+rVV10, and count where it finds them clearly lower. A still lower one isn't ruled out. That near the valence-band top, and at so high a charge, (+4/+2) may not lie in the gap at all, given the error of the correction for the cell's size.", "By this method a hole also traps itself in the perfect crystal, by 0.27 eV, so no more than the rest of its depth binds it to the defect.", "These numbers aren't settled, and are only for information. Counted from the valence-band top, the runs put the level (+2/−1) at 1.07 eV.", "With the Fermi level less than 0.65 eV below the conduction-band bottom its energy is below zero, so it would form until it had pushed the Fermi level back. No growth is in equilibrium with so unstable a crystal. Its own atoms' chemical potentials are on average 0.06 eV higher than those that are used, and one element's may be many times that, which would shift the formation energies, but not the levels.", "The size correction reaches 2.4 eV, so the energy at a charge of +4 and +3 is less sure. The level (+4/+2) lies inside r²SCAN's own valence band, and would leave the gap if it moved with that edge to HSE06's. By this method, the last hole at a charge of +4 is bound hardly more deeply, if at all, than one that traps itself in the perfect crystal, which gains 0.27 eV with its self-interaction avoided. So it may belong or pass to the host, and that charge may not be stable. At a charge of +2 it has in effect become Se on Mg's site beside a vacancy of Se. No barrier to that change was calculated, so a plain vacancy may persist, with other levels. Only the nearest neighbours are listed, so longer bonds may be left out. HSE06 often makes so wide a gap too narrow, by a few tenths of an eV or, in the widest, by over 2 eV, so levels may lie further from one edge or both than is given, and one just inside the true gap may be missed. The edges' error also passes into the formation energies of charged states, and of those with a shallow or localised carrier."]}, "run_times": {"this_property": ["Our DFT code, r²SCAN single point, 2 runs (12 atoms): 8 s (36 k-points) and 43 s (128 k-points) on 4 vCPUs.", "Our DFT code, r²SCAN single point with band energies, 3 runs (12 atoms): from 18 s (36 k-points, bands at 4 k-points) to 36 s (36 k-points, bands at 63 k-points) on 4 vCPUs (Intel Xeon), summing to 77 s.", "Our DFT code, HSE06 single point with band energies (12 atoms, 36 k-points, bands at 1 k-point): 70 s on 16 vCPUs (Intel Xeon).", "Our DFT code, r²SCAN DFPT Γ-point phonons, permittivity and Born charges with their ground state (12 atoms, 72 k-points, further k-points of its own for the field's response): 35 s on 16 vCPUs (AMD EPYC).", "pydefect, finite-size charge corrections, 50 runs: 2 to 4 s each on 4 vCPUs, summing to 1.8 min.", "Its runs, timed or not, include those on the perfect crystal, and any on an element, but not those behind its hull of competing phases."]}}